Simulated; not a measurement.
{"formula": "HoCo2In", "space_group": "Pmma", "property": "orbital make-up of the electronic states", "method": {"name": "r²SCAN, with Löwdin's projections of the states", "program": "our DFT code", "known_error": "In our tests on 61 crystals, our DFT code and VASP agreed within 0.05 eV on a centre and 1 point on a share nine times in ten, but another choice of orbitals often changes a share by 10 to 60% of itself, and typically moves a centre by 0.1 eV, or by 0.3 for an early metal's d and 0.7 for a metal's p."}, "notes": ["Our DFT code projects the states on free atoms' orbitals, made orthogonal by Löwdin's method, and our own script averages over energy, so counts and shares are approximate.", "A shell's centre is the mean energy of the middle 80% of its filled states, over all its element's atoms, and its marks are the means around their 10% and 90% points. Its count includes its share of the bonds, so a formally empty shell has one too.", "Energies are from the Fermi level, and states are counted down to −12 eV, or −17 for Ho 5d, In 5s and In 5p. A shell may have gaps between its marks, so its centre is a mean and needn't be a level. Weight in a distant band can pull a mark far out, and the centre too.", "Densities of states are of both spins, and are converged to about 5%, except beside narrow peaks and in dips. Those at the Fermi level are averaged over about 0.1 eV, so beside a steep edge they take in its tail.", "The rest of the states lies in shells that aren't named, such as most elements' outer s, or in no orbital, as between the atoms. Most metals' empty p shells aren't projected on, so their neighbours' counts and shares take in part of that weight.", "The d shell of Ho is wide enough to take in part of the neighbours' states, so its weight in the filled states and at the Fermi level can be too high.", "These states are calculated without spin–orbit coupling, which would split In 5p.", "The remaining notes are on the crystal's structure and ground state.", "Ho is calculated as trivalent, with its 4f electrons held in the core, so their moment and levels are left out. Its PAW file is pslibrary's, regenerated with an added f projector that was set by agreement with VASP.", "r²SCAN puts the magnetic metals Cr, Fe and Co too low in energy beside many of their compounds, so one that has been made can seem unstable, most of all where that element is among its competing phases.", "r²SCAN can give a metal moments that are too large, or that the real one lacks, and can choose the wrong order."], "caution": "The crystal's structure or ground state is in some doubt; see the notes after the results.", "values": {"filled_shells": {"Ho 5d": {"electrons_per_atom": 2.3, "centre_eV": -2.53, "lower_mark_eV": -5.9, "upper_mark_eV": -0.4}, "Co 3d": {"electrons_per_atom": 7.7, "centre_eV": -2.75, "lower_mark_eV": -4.5, "upper_mark_eV": -1.1}, "In 5s": {"electrons_per_atom": 1.2, "centre_eV": -6.25, "lower_mark_eV": -8.2, "upper_mark_eV": -2.7}, "In 5p": {"electrons_per_atom": 2.4, "centre_eV": -2.83, "lower_mark_eV": -6.2, "upper_mark_eV": -0.7}}, "states_at_the_fermi_level_per_eV_per_atom": 0.54, "mean_states_per_eV_per_atom_in_ranges_from_the_fermi_level": {"−1.5 to 0 eV": 0.67, "−0.3 to 0 eV": 0.56, "0 to 0.3 eV": 0.65, "0 to 1.5 eV": 0.86}, "shares_at_the_fermi_level_percent": {"Co 3d": 57, "Ho 5d": 24, "In 5p": 10, "In 5s": 1, "the rest": 7}, "states_at_the_fermi_level_per_eV_per_atom_of_its_element": {"Ho 5d": 0.52, "Co 3d": 0.61, "In 5s": 0.021, "In 5p": 0.22}}, "structure": {"cell": {"a": 4.958, "b": 3.982, "c": 7.231}, "sites": [["Ho", "2e", 0.25, 0, 0.2882], ["Co", "2b", 0, 0.5, 0], ["Co", "2e", 0.25, 0, 0.9161], ["In", "2f", 0.25, 0.5, 0.6461]], "relaxed_in": "r²SCAN", "starting_structure": "a calculated one from the Materials Project"}, "ground_state": {"method": "r²SCAN", "program": "our DFT code", "energy_above_hull_meV_per_atom": 4, "magnetic_order_without_4f_moments": "antiferromagnetic", "kind_of_order_is_decided_in_this_method": false}, "notes_on_the_results": {"notes": ["Within 1.5 eV of the Fermi level the density of states, per eV and atom and averaged over about 0.1 eV, is highest (1.12) at +0.50 eV. Within 1.5 eV of the Fermi level it is lowest (0.53) at −0.05 eV.", "The remaining notes are on the crystal's structure and ground state.", "The magnetic order is undecided, since the lowest states are too close to rank with confidence."]}, "run_times": {"this_property": ["Our DFT code, r²SCAN single point with density of states (16 atoms, 189 k-points, 1,105-point k-mesh for the density of states, spin-polarised): 73 s on 16 vCPUs (AMD EPYC)."]}}